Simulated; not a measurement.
{"formula": "YCuAuGa2", "space_group": "P4/nmm", "property": "relaxed structure and formation energy", "method": {"name": "r²SCAN", "program": "dft", "known_error": "On alloys and other crystals with few anions or none in our tests, it missed measured formation enthalpies by 0.05 eV per atom and volumes by 1.5% on average. Its competing phases and elements may have used any of our builds. Put on one zero, their energies agreed within 0.13 meV per atom in nine of ten, but about one magnetic run in fifty ended in another state."}, "notes": ["A learned potential took the relaxation's first steps, and DFT finished it. No distortion of lower symmetry was looked for, except any that an order of spins or orbitals brings, so the crystal may be unstable against one.", "The values with spin–orbit coupling rest on a further run, with no atom moved. All the others leave it out.", "The hull is built from a list of measured and predicted phases of these elements, in the same method. Most of those were relaxed by a learned potential and then loosely by DFT, which in a few left the potential's cell as it was.", "In our tests the cohesive energies of 22 transition metals missed by 0.4 eV per atom on average, and a compound carries its elements' errors in proportion.", "The states at the Fermi level are averaged over about 0.1 eV.", "A label such as Ga1 counts that element's sites, in the structure's order.", "The formation energy is relative to hcp Y (ferromagnetic in r²SCAN, unlike the real metal; the moments lower that metal by about 40 meV per Y atom), fcc Cu, fcc Au and α-Ga.", "Our list of phases has no other structure of this formula, so none was compared."], "values": {"formation_energy_eV_per_atom": -0.574, "energy_above_hull_meV_per_atom": 38, "cohesive_energy_eV_per_atom": 4.0, "band_gap_eV": 0.0, "states_at_fermi_level_per_eV_per_atom": 0.43, "unenhanced_sommerfeld_coefficient_mJ_per_K2_per_mol_of_atoms": 1.0, "density_g_per_cm3": 9.0, "volume_Å3_per_atom": 18.03, "magnetic_order": "none", "formation_energy_with_spin_orbit_eV_per_atom": -0.583, "band_gap_with_spin_orbit_eV": 0.0, "states_at_fermi_level_with_spin_orbit_per_eV_per_atom": 0.43, "dimensions_of_bonding": 3, "is_polar": false, "nearest_neighbours_Å": {"Cu–Ga": 2.32, "Au–Ga": 2.6, "Y–Ga": 3.18}, "neighbours": {"Y": "8 Ga (4 at 3.18 and 4 at 3.23 Å), 4 Cu at 3.22 Å and 4 Au at 3.37 Å", "Cu": "5 Ga (1 at 2.32 and 4 at 2.44 Å) and 4 Y at 3.22 Å", "Au": "4 Ga at 2.60 Å, 4 Au at 2.98 Å and 4 Y at 3.37 Å [distorted cuboctahedron]", "Ga1": "4 Cu at 2.44 Å, 4 Ga at 2.98 Å and 4 Y at 3.23 Å", "Ga2": "1 Cu at 2.32 Å, 4 Au at 2.60 Å and 4 Y at 3.18 Å"}, "shortest_distances_of_other_pairs_Å": {"Cu–Cu": 3.87}, "lowest_mixture_of_other_formulas": [{"formula": "YCu6Ga6", "space_group": "Immm", "share_of_atoms": 0.433, "formation_energy_eV_per_atom": -0.304, "structure_is_by_analogy": true}, {"formula": "YAuGa", "space_group": "Imm2", "share_of_atoms": 0.4, "formation_energy_eV_per_atom": -0.921, "structure_is_by_analogy": true}, {"formula": "YAu2Ga2", "space_group": "P4/nmm", "share_of_atoms": 0.167, "formation_energy_eV_per_atom": -0.667, "structure_is_from": "OQMD"}], "energy_above_that_mixture_meV_per_atom": 38}, "structure": {"origin_choice": 2, "cell": {"a": 4.216, "c": 10.147}, "sites": [["Y", "2c", 0.25, 0.25, 0.2591], ["Cu", "2c", 0.25, 0.25, 0.6213], ["Au", "2a", 0.75, 0.25, 0], ["Ga", "2b", 0.75, 0.25, 0.5], ["Ga", "2c", 0.25, 0.25, 0.8501]], "relaxed_in": "r²SCAN", "before_relaxation": {"source": "a calculated one from the Open Quantum Materials Database", "space_group": "P4/nmm", "origin_choice": 2, "cell": {"a": 4.226, "c": 10.343}, "sites": [["Y", "2c", 0.25, 0.25, 0.2579], ["Cu", "2c", 0.25, 0.25, 0.6236], ["Au", "2a", 0.75, 0.25, 0], ["Ga", "2b", 0.75, 0.25, 0.5], ["Ga", "2c", 0.25, 0.25, 0.8491]]}}, "notes_on_the_results": {"notes": ["No lower state came from starting with parallel or opposed spins."]}, "run_times": {"relaxation_and_ground_state": ["The learned potential PET-MAD, first guess at the structure, which DFT may not use (10 atoms): 10 s on 4 vCPUs (AMD EPYC).", "r²SCAN single point, 8 runs (10 atoms): from 7 s (196 k-points, light settings) to 16 s (196 k-points, spin-polarised, light settings) on 4 vCPUs (AMD EPYC), summing to 85 s.", "r²SCAN single point, 4 runs (20 atoms, spin-polarised, light settings): from 11 s (98 k-points) to 20 s (108 k-points) on 16 vCPUs (AMD EPYC), summing to 63 s.", "r²SCAN relaxation (10 atoms, 200 k-points, 6 steps): 22 s on 4 vCPUs (AMD EPYC).", "r²SCAN relaxation (10 atoms, 486 k-points, 5 steps): 11 s on 16 vCPUs (AMD EPYC).", "r²SCAN single point with band energies (10 atoms, 256 k-points, bands at 126 k-points): 9 s on 16 vCPUs (AMD EPYC).", "r²SCAN single point with density of states (10 atoms, 147 k-points, 1,176-point k-mesh for the density of states): 15 s on 4 vCPUs (AMD EPYC).", "r²SCAN+SOC single point with density of states (10 atoms, 147 k-points, 1,176-point k-mesh for the density of states): 38 s on 16 vCPUs (AMD EPYC).", "Together these used 41 vCPU-minutes."]}}